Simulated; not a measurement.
{"formula": "Mg2InGa3", "space_group": "C2/c", "property": "optical response and colour of a metal", "method": {"name": "r²SCAN", "program": "dft", "known_error": "In our tests on 21 metals, its reflectance near 633 nm missed the measured one by 4 percentage points in the median, but by 19 to 28 in copper, TiN and AuAl₂, and in an earlier test by 38 in VN."}, "notes": ["The spectrum is that of independent particles, without local fields or spin–orbit coupling. The free electrons' damping isn't calculated, but taken as 0.1 eV. The transitions between bands are smeared by 0.1 eV, and their lifetimes, which would smooth peaks and dips, are left out.", "A reflectance is a flat surface's at normal incidence, and the colour is that of its mirror reflection in daylight. They and ε are means over polarisations. The film is free-standing and has that mean ε, and the sunlight is AM1.5G. The sphere is far smaller than the wavelength, and a value for a range is a mean over photon energy.", "The lowest plasmon is taken as the first energy at which ε₁ rises through zero with an ε₂ under 2, or under 5 if that zero is sharp. The strongest peak of energy loss can lie far higher. Over 8 eV ε₁ often grazes zero, so the plasmon can be many eV wide, and another zero could have counted. Its energy hasn't been tested against measurement."], "structure": {"cell": {"a": 5.906, "b": 9.109, "c": 9.138, "beta": 104.48}, "sites": [["Mg", "8f", 0.15, 0.1323, 0.1017], ["In", "4e", 0, 0.8643, 0.25], ["Ga", "4e", 0, 0.4008, 0.25], ["Ga", "8f", 0.1482, 0.3802, 0.5624]], "relaxed_in": "r²SCAN", "starting_structure": "a calculated one from the Alexandria database"}, "values": {"unscreened_plasma_energy_of_free_electrons_eV": 7.23, "least_unscreened_plasma_energy_over_polarisations_eV": 6.9, "polarisation_of_plasmon_and_onset": "none, as they are those of the mean ε", "lowest_plasmon_eV": 12.73, "interband_onset_eV": null, "reflectance_percent": {"450 nm": 87, "550 nm": 87, "633 nm": 87, "650 nm": 87}, "permittivity_at_633_nm": {"ε1": -43, "ε2": 22}, "interband_ε2": {"0.5 eV": 211, "0.75 eV": 146, "1 eV": 100, "1.25 eV": 65, "1.5 eV": 41, "2 eV": 21, "3 eV": 6.6, "5 eV": 1.5}, "plasmonic_quality_−ε1/ε2_at_633_nm": 1.9, "colour_CIELAB": {"L*": 95, "a*": 0, "b*": 0, "C*": 0}, "sunlight_absorbed_by_an_opaque_piece_percent": 12, "daylight_through_a_10_nm_film_percent": 12, "width_of_hyperbolic_range_eV": 0.0, "absorption_of_a_small_sphere_in_water_um2_per_um3": {"400 to 700 nm": 4.2, "700 to 1350 nm": 1.1}, "mean_interband_ε2_from_800_to_2500_nm": 105}, "ground_state": {"method": "r²SCAN", "program": "dft", "energy_above_hull_meV_per_atom": 109, "magnetic_order": "none"}, "notes_on_the_results": {"notes": ["The free electrons' plasma energy is 7.23 eV (7.5 at 26° from a, 7.3 along b and 6.9 at 41° from c). With the transitions between bands, the lowest plasmon lies at 12.73 eV, where the mean ε₁ rises through zero and ε₂, with the free electrons' part, is 0.09.", "The mean ε₂ of the transitions between bands is already over 1 at 0.3 eV, the lowest energy that is looked at, so no onset is given. A clear window, in which it stays under 1 just above the plasmon, is looked for only where the plasmon lies under 5 eV.", "At 633 nm, depending on the polarisation, the reflectance runs from 86 to 89%, a contrast of 3 points.", "The absorption of a small sphere of it in water has no strong, clear peak between 0.5 and 5 eV, but rises to 59 μm² per μm³ by 5 eV. The sphere's plasmon needs ε₁ near −3.5 and a small ε₂."]}, "run_times": {"this_property": ["r²SCAN single point with independent-particle optics (12 atoms, 288 k-points, 144-point k-mesh for the optics, 145 bands, k·p interpolation between the k-points): 2.0 min on 16 vCPUs (Intel Xeon)."]}}